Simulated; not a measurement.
{"property": "hyperfine couplings of a paramagnetic defect, as ESR and ENDOR would see them", "host": "monoclinic HfO₂", "formula": "HfO2", "defect": "In on a site of Hf next to Si on a site of Hf", "symbol": "In_Hf–Si_Hf", "charge": 0, "spin_S": "1/2", "method": "Every coupling is calculated by DFT, and not measured, in the plane-wave PAW program VASP 6.6.1 (a patched build), with the tensors as in Szász, Hornos, Marsman and Gali (Phys. Rev. B 88, 075202). Each is under its method's name: the screened hybrid HSE06; DD-PBE0, an unscreened hybrid with a share of 1/ε∞ = 0.22 of exact exchange (with ε∞ from r²SCAN in our DFT code); the meta-GGA r²SCAN; or the GGA PBEsol. With less exact exchange a trapped carrier tends to spread further. The cell has 144 sites, on r²SCAN's lattice from our DFT code, with the Γ point alone, a cutoff of 400 eV and the PAW files Hf_sv, In_d, O and Si_GW. The starting structure and the spin came from an earlier search over sites, shapes and spins, in r²SCAN and HSE06 in our DFT code. HSE06 relaxed it at that spin, aiming at forces under 0.05 eV/Å. Each method was then made self-consistent at that one structure and spin, from HSE06's orbitals. The contact term includes VASP's perturbative term for the core's polarisation at O, which VASP finds with a GGA's potential in every method. It leaves out the frozen core's polarisation at Hf, In and Si. No quadrupole coupling is given for Hf, as the field gradient there depends too much on the PAW file or on spin–orbit coupling. The calculation is scalar-relativistic, with no spin–orbit coupling, and so has no g shift and no orbital term. It has no vibrations either. Nuclear spins, moments and abundances are from EasySpin's table, after Stone (IAEA INDC(NDS)-0658 and 0650).", "lab_check": "For nuclei other than transition-metal guests' own, the method passed its check against 73 measured couplings of 45 centres: HSE06's median error in a coupling's size was 7%, with 65 within 30%. DD-PBE0's was 7%, r²SCAN's 10% and PBEsol's 19%. HSE06's median error in 16 measured quadrupole couplings' sizes was 8%, and 58 of 71 centres had the point group of their source's model. Signs weren't checked, and many of the measured values were read from abstracts or from others' tables. Another 8 measured centres have no finished calculation.", "known_error": "In tests in HSE06 on a few centres, the largest coupling of the atom with the most spin changed by up to 7% in a cell twice as large (5 centres, in SiC, AlN, Si₃N₄ and HfO₂), by up to 3% with a higher cutoff and finer grids (9 centres), and by under 1% when relaxed further (10). In the first two of those tests, weaker couplings changed by up to 11% and 6%. All of those were at the Γ point. For five more centres in smaller cells of InGaZnO₄, In₂O₃ and ZnO, three of them at a mean-value point, the higher cutoff and finer grids changed none by over 4%. In narrower gaps the spin reaches further, and the errors are larger: for Se⁺ in Si, in PBEsol, 512 sites on a mesh changed the nearest Si's coupling by about 20%, and a weaker one by over a factor of two. Each PAW file was tested on a few small radicals or free ions, against all-electron X2C in PySCF in the same functional, with the coupling's operator by our own code. Each isotope below has VASP's error in a for the worst test with s-like spin, and for the worst with pure p or d spin, whose a comes from polarisation alone, where there was such a test. Those errors are percentages of the all-electron HSE06 value, and a positive one lies on the side away from zero. With p or d spin, much of r²SCAN's and PBEsol's difference from HSE06 in a is this error in the core's treatment, so b and the atoms' spins compare the functionals more fairly. The field gradients weren't tested in that way. Quadrupole couplings of B, Zn, Ga, Ge and In may be somewhat off. Searching 61 defects again, with three times the random moves, found a lower state at 7 of their 183 stable charges (4%).", "definitions": "Couplings are for H = S·A·I, with the state's whole spin S, and include the sign of the isotope's magnetic moment. The isotropic part a is the contact term. The axial part b is half of the dipolar principal value of largest size, so an axial tensor has a + 2b along its axis and a − b across it. At g = 2, 28.0 MHz splits a line by 1 mT. Vzz is the electric field gradient's principal value of largest size, and η is |Vxx − Vyy|/|Vzz|. In the methods other than HSE06, b and Vzz are from the principal values whose axes lie nearest to HSE06's. An atom's spin is the net spin, in electrons, of all the space that is nearer to it than to any other atom, so a vacancy's is shared among its neighbours. The parts by angular momentum are those within its PAW sphere, which misses much of a diffuse orbital and can take in some of a neighbour's. Places are in Å from the defect's middle. They and the axes are in the Cartesian frame of the primitive cell below. A small v is a vacancy.", "notes": ["The search met a lower state, at this charge or another, in which the host had rearranged further or another defect had formed. That state wasn't taken as a start."], "structure_in_HSE06": {"in_words": "One In lies on a 7-fold site of Hf, with 6 O at 2.09 to 2.32 Å. One Si lies 0.47 Å from a 7-fold site of Hf, with 5 O at 1.67 to 1.84 Å. Those two atoms are 4.13 Å apart.", "atoms_as_element_x_y_z_spin": ["In -1.39 1.49 0.31 0.00", "Si 1.39 -1.49 -0.31 0.00", "O -0.10 -2.23 -0.39 0.01", "O 1.10 -0.06 0.61 0.51", "O 2.48 -2.52 -1.27 0.00", "O 0.90 -0.56 -1.81 0.02", "O 2.15 -2.38 1.12 0.00", "O -0.14 2.99 -0.45 0.00", "O -1.97 0.01 -1.10 0.00", "O -0.53 2.10 2.16 0.00", "O -2.97 2.65 1.34 0.00", "O -2.46 -0.09 1.53 0.00", "O -2.54 2.59 -1.38 0.00", "O 3.29 0.10 -1.19 0.00", "O 2.88 0.12 1.69 0.46"]}, "spin_on_all_atoms_by_element": {"HSE06": {"Hf": -0.02, "In": 0.0, "O": 1.02, "Si": 0.0}, "DD-PBE0": {"Hf": -0.02, "In": 0.0, "O": 1.02, "Si": 0.0}, "r²SCAN": {"Hf": -0.02, "In": 0.0, "O": 1.02, "Si": 0.0}, "PBEsol": {"Hf": -0.01, "In": 0.0, "O": 1.01, "Si": 0.0}}, "isotopes": {"²⁹Si": {"I": "1/2", "γ/2π_MHz/T": -8.465, "natural_abundance_percent": 4.6832, "tests_on_radicals": {"with s-like spin": {"all_electron_a_in_HSE06_MHz": -416, "VASP's_error_percent": {"HSE06": 1, "r²SCAN": -5, "PBEsol": 2}}, "with pure p spin": {"all_electron_a_in_HSE06_MHz": -145, "VASP's_error_percent": {"HSE06": 3, "r²SCAN": -15, "PBEsol": 8}}, "VASP's_error_in_b_in_HSE06_percent": -1}}, "¹¹⁵In": {"I": "9/2", "γ/2π_MHz/T": 9.386, "Q_barn": 0.77, "natural_abundance_percent": 95.71, "tests_on_radicals": {"with s-like spin": {"all_electron_a_in_HSE06_MHz": 3007, "VASP's_error_percent": {"HSE06": -3, "r²SCAN": 0, "PBEsol": 1}}, "with pure p spin": {"all_electron_a_in_HSE06_MHz": -489, "VASP's_error_percent": {"HSE06": -3, "r²SCAN": 2, "PBEsol": -2}}, "VASP's_error_in_b_in_HSE06_percent": 0}}, "¹⁷O": {"I": "5/2", "γ/2π_MHz/T": -5.774, "Q_barn": -0.0256, "natural_abundance_percent": 0.038, "tests_on_radicals": {"with s-like spin": {"all_electron_a_in_HSE06_MHz": -275, "VASP's_error_percent": {"HSE06": 3, "r²SCAN": 15, "PBEsol": 6}}, "with pure p spin": {"all_electron_a_in_HSE06_MHz": -58.8, "VASP's_error_percent": {"HSE06": 5, "r²SCAN": 69, "PBEsol": 19}}, "VASP's_error_in_b_in_HSE06_percent": 2}}, "¹⁷⁷Hf": {"I": "7/2", "γ/2π_MHz/T": 1.728, "Q_barn": 3.37, "natural_abundance_percent": 18.6, "tests_on_radicals": {"with pure d spin": "none", "with s-like spin": {"all_electron_a_in_HSE06_MHz": 511, "VASP's_error_percent": {"HSE06": 10, "r²SCAN": 10, "PBEsol": 12}}, "VASP's_error_in_b_in_HSE06_percent": -7}}}, "about_the_shells": "No symmetry was imposed on the runs. The approximate point group has those of the crystal's operations that keep the nearby atoms within 0.07 Å (0.2 Å in a flexible network, if its bonds match), and the main spins and their couplings within 15%, in HSE06 or on a mesh if one was run. Spins and tensors are averaged over it, since the supercell and its k-point often have less symmetry than the defect. Where they split like nuclei by more than that, the group found is too low. A shell is the nuclei of one element that lie about as far from the defect's middle and whose principal values match within about 5% of the largest, by symmetry or by chance. Its values are their mean, and its place, neighbours and axis are those of one of them. Only the defect's own atoms, those with the most spin and the most strongly coupled are given, and none that lies nearly as close to the defect's image in the next cell. The values are for one frozen structure, whose spin can be gathered on fewer atoms than ESR finds. A real centre that hops or tunnels between like distortions shows their average, and one on another of the host's sites may differ.", "approximate_point_group": "C1", "shells": [{"nucleus": "²⁹Si", "count": 1, "role": "the defect's own", "place_Å": "1.39 -1.49 -0.31", "from_the_nearest_atom_with_the_most_spin_Å": 1.73, "neighbours": "5 O at 1.67 to 1.84 Å", "spin_on_each_atom": {"HSE06": -0.004, "DD-PBE0": -0.004, "r²SCAN": -0.004, "PBEsol": -0.002}, "spin_in_its_sphere_in_HSE06": {"s": -0.002, "p": -0.004, "d": 0.001}, "isotropic_a_MHz": {"HSE06": 20.5, "DD-PBE0": 19.9, "r²SCAN": 20.9, "PBEsol": 17.6}, "axial_b_MHz": {"HSE06": -0.47, "DD-PBE0": -0.48, "r²SCAN": -0.35, "PBEsol": -0.46}, "principal_values_in_HSE06_MHz": [21.2, 20.6, 19.5], "axis_of_b_in_HSE06": "-0.37 0.73 0.57"}, {"nucleus": "¹¹⁵In", "count": 1, "role": "the defect's own", "place_Å": "-1.39 1.49 0.31", "from_the_nearest_atom_with_the_most_spin_Å": 2.95, "neighbours": "6 O at 2.09 to 2.32 Å", "spin_on_each_atom": {"HSE06": 0.002, "DD-PBE0": 0.002, "r²SCAN": 0.002, "PBEsol": 0.003}, "spin_in_its_sphere_in_HSE06": {"d": 0.001}, "isotropic_a_MHz": {"HSE06": -12.1, "DD-PBE0": -11.8, "r²SCAN": -12.5, "PBEsol": -3.28}, "axial_b_MHz": {"HSE06": 1.04, "DD-PBE0": 1.08, "r²SCAN": 1.12, "PBEsol": 1.48}, "principal_values_in_HSE06_MHz": [-13.4, -12.9, -10.0], "axis_of_b_in_HSE06": "0.83 -0.50 0.24", "quadrupole_coupling_eQVzz/h_MHz": {"HSE06": 277, "DD-PBE0": 276, "r²SCAN": 263, "PBEsol": 263}, "η_in_HSE06": 0.47}, {"nucleus": "¹⁷O", "count": 1, "role": "the one with the most spin in HSE06", "place_Å": "1.10 -0.06 0.61", "neighbours": "1 Si at 1.73 Å and 1 Hf at 2.22 Å", "spin_on_each_atom": {"HSE06": 0.509, "DD-PBE0": 0.505, "r²SCAN": 0.488, "PBEsol": 0.46}, "spin_in_its_sphere_in_HSE06": {"s": 0.012, "p": 0.435}, "isotropic_a_MHz": {"HSE06": -69.1, "DD-PBE0": -65.5, "r²SCAN": -91.7, "PBEsol": -45.6}, "core's_part_of_a_in_HSE06_MHz": 71.3, "axial_b_MHz": {"HSE06": -83.3, "DD-PBE0": -82.6, "r²SCAN": -79.8, "PBEsol": -72.7}, "principal_values_in_HSE06_MHz": [-236, 14.4, 14.0], "axis_of_b_in_HSE06": "0.87 0.01 0.50", "quadrupole_coupling_eQVzz/h_MHz": {"HSE06": 8.43, "DD-PBE0": 8.36, "r²SCAN": 7.99, "PBEsol": 7.54}, "η_in_HSE06": 0.66}, {"nucleus": "¹⁷O", "count": 1, "place_Å": "2.88 0.12 1.69", "from_the_nearest_atom_with_the_most_spin_Å": 2.1, "neighbours": "1 O at 2.10 Å and 3 Hf at 2.10 to 2.16 Å", "spin_on_each_atom": {"HSE06": 0.457, "DD-PBE0": 0.455, "r²SCAN": 0.448, "PBEsol": 0.427}, "spin_in_its_sphere_in_HSE06": {"s": 0.013, "p": 0.395}, "isotropic_a_MHz": {"HSE06": -78.0, "DD-PBE0": -74.5, "r²SCAN": -97.1, "PBEsol": -54.5}, "core's_part_of_a_in_HSE06_MHz": 64.8, "axial_b_MHz": {"HSE06": -75.8, "DD-PBE0": -75.4, "r²SCAN": -74.1, "PBEsol": -68.2}, "principal_values_in_HSE06_MHz": [-230, -2.49, -1.95], "axis_of_b_in_HSE06": "0.76 0.26 0.59", "quadrupole_coupling_eQVzz/h_MHz": {"HSE06": -6.11, "DD-PBE0": -6.08, "r²SCAN": -5.86, "PBEsol": -5.39}, "η_in_HSE06": 0.21}, {"nucleus": "¹⁷⁷Hf", "count": 1, "place_Å": "1.17 1.05 2.53", "from_the_nearest_atom_with_the_most_spin_Å": 2.22, "neighbours": "7 O at 2.03 to 2.25 Å", "spin_on_each_atom": {"HSE06": -0.015, "DD-PBE0": -0.014, "r²SCAN": -0.013, "PBEsol": -0.009}, "spin_in_its_sphere_in_HSE06": {"s": -0.001, "p": -0.001, "d": -0.014}, "isotropic_a_MHz": {"HSE06": -21.9, "DD-PBE0": -21.1, "r²SCAN": -19.7, "PBEsol": -16.1}, "axial_b_MHz": {"HSE06": 0.68, "DD-PBE0": 0.66, "r²SCAN": 0.63, "PBEsol": 0.49}, "principal_values_in_HSE06_MHz": [-23.2, -21.9, -20.5]}, {"nucleus": "¹⁷⁷Hf", "count": 1, "place_Å": "3.34 -1.52 2.93", "from_the_nearest_atom_with_the_most_spin_Å": 3.54, "neighbours": "7 O at 2.02 to 2.33 Å", "spin_on_each_atom": {"HSE06": -0.001, "DD-PBE0": -0.001, "r²SCAN": -0.001, "PBEsol": 0.001}, "spin_in_its_sphere_in_HSE06": {"d": -0.001}, "isotropic_a_MHz": {"HSE06": -9.49, "DD-PBE0": -9.26, "r²SCAN": -11.0, "PBEsol": -9.36}, "axial_b_MHz": {"HSE06": 0.7, "DD-PBE0": 0.7, "r²SCAN": 0.65, "PBEsol": 0.68}, "principal_values_in_HSE06_MHz": [-10.5, -9.91, -8.1], "axis_of_b_in_HSE06": "0.34 0.90 -0.26"}, {"nucleus": "¹⁷⁷Hf", "count": 1, "place_Å": "3.76 1.49 0.27", "from_the_nearest_atom_with_the_most_spin_Å": 3.1, "neighbours": "7 O at 2.05 to 2.23 Å", "spin_on_each_atom": {"HSE06": -0.004, "DD-PBE0": -0.004, "r²SCAN": -0.004, "PBEsol": -0.003}, "spin_in_its_sphere_in_HSE06": {"d": -0.004}, "isotropic_a_MHz": {"HSE06": -8.89, "DD-PBE0": -8.66, "r²SCAN": -9.36, "PBEsol": -7.98}, "axial_b_MHz": {"HSE06": -0.43, "DD-PBE0": -0.42, "r²SCAN": -0.45, "PBEsol": -0.36}, "principal_values_in_HSE06_MHz": [-9.76, -8.52, -8.39], "axis_of_b_in_HSE06": "0.38 0.77 -0.51"}, {"nucleus": "¹⁷O", "count": 1, "place_Å": "0.90 -0.56 -1.81", "from_the_nearest_atom_with_the_most_spin_Å": 2.48, "neighbours": "1 Si at 1.83 Å and 2 Hf at 2.11 Å", "spin_on_each_atom": {"HSE06": 0.016, "DD-PBE0": 0.017, "r²SCAN": 0.022, "PBEsol": 0.029}, "spin_in_its_sphere_in_HSE06": {"p": 0.014}, "isotropic_a_MHz": {"HSE06": -2.74, "DD-PBE0": -2.7, "r²SCAN": -4.03, "PBEsol": -2.58}, "core's_part_of_a_in_HSE06_MHz": 2.38, "axial_b_MHz": {"HSE06": -3.16, "DD-PBE0": -3.26, "r²SCAN": -4.1, "PBEsol": -4.83}, "principal_values_in_HSE06_MHz": [-9.07, 0.46, 0.39], "axis_of_b_in_HSE06": "-0.27 0.41 0.87", "quadrupole_coupling_eQVzz/h_MHz": {"HSE06": -2.88, "DD-PBE0": -2.86, "r²SCAN": -2.72, "PBEsol": -2.55}, "η_in_HSE06": 0.81}], "agreement_between_methods": {"about": "Each is against HSE06. The overlap is 1 − Σ|s − s′|/Σ(|s| + |s′|) over all atoms, and is 1 where their spins are the same. The counts and the mean are over the shells above that have a principal value of 5 MHz or more in HSE06, and the mean is of the changes' sizes, in the principal value whose axis lies nearest to that of HSE06's largest. DD-PBE0 has nearly HSE06's share of exact exchange in this host, so their agreement is little test.", "DD-PBE0": {"overlap_of_the_atoms'_spins": 0.99, "shells_with_the_same_sign_of_a": "8 of 8", "same_strongest_shell": true, "mean_change_in_the_largest_principal_value_percent": 2}, "r²SCAN": {"overlap_of_the_atoms'_spins": 0.97, "shells_with_the_same_sign_of_a": "8 of 8", "same_strongest_shell": true, "mean_change_in_the_largest_principal_value_percent": 10}, "PBEsol": {"overlap_of_the_atoms'_spins": 0.92, "shells_with_the_same_sign_of_a": "8 of 8", "same_strongest_shell": true, "mean_change_in_the_largest_principal_value_percent": 23}}, "host_crystal": {"space_group": "P2_1/c", "primitive_cell_Å": ["5.1136 0.0000 -0.0068", "0.0000 5.1816 0.0000", "-0.8647 0.0000 5.2237"], "supercell_matrix": [[-1, 2, -1], [1, 2, 1], [2, -1, -1]], "nearest_image_Å": 12.4}, "run_times": ["a rough start in PBEsol or PBEsol+U, an HSE06 relaxation, and the couplings in HSE06 and then in the three other methods, in VASP (144 atoms): 6,828 s on 16 vCPUs (AMD EPYC)."]}